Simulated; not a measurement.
{"property": "core-level binding energies and their shifts (XPS)", "surface": "bare Ir(111)", "species": "RuCp2 (bis(cyclopentadienyl)ruthenium), after a reaction on the surface. It is split into C10H8Ru (bonded to the surface's Ir) and 2 × H (bonded to the surface's Ir). Within the adsorbate 2 C–H bonds opened.", "series": ["Core levels of the products of the adsorption of compounds of Ru on bare Ir(111), changing the ligands", "Core levels of the products of the adsorption of the compounds MCp2 on bare Ir(111), changing the central atom M", "Core levels of the products of the adsorption of RuCp2 on the close-packed faces of bare metals, changing the metal"], "slab": "The slab was cut from the bulk crystal, with 4 atomic layers. The lowest 2 are held at the bulk's places. Here its cell has 64 Ir, Ru, 10 C and 10 H in all, on 1.02 nm², which makes 0.98 of the added species per nm².", "definition": "A binding energy is the energy that takes one electron out of that atom's core shell, with the other electrons relaxed and the nuclei held, as in the main line of an X-ray photoelectron spectrum (XPS). It counts from the Fermi level. For a shift from a gas, the clean face's work function is added. A shift is this line less the other, so that a positive one is a higher binding energy. Its initial-state part is the change in the depth of the shell's Kohn–Sham level without a hole, and its final-state part is the rest, which is negative where the hole is better screened. Satellites, multiplets and vibrations are left out.", "method": "Plane-wave PAW DFT in VASP 6.6.1, in r²SCAN, RPBE and PBEsol, all on that one structure, with a cutoff of 450 eV, real-space projectors, Gaussian smearing of 0.15 eV, a shifted 3×3 mesh, and the Coulomb kernel cut off across the vacuum. The PAW files are Ir, Ru, C and H. Each energy is the difference of two self-consistent total energies, with and without the hole (ΔSCF). The hole is spherical and has no spin, and the rest of the core is frozen. The runs have no spin. The electron goes to the Fermi level. Our own classical correction, for a charge and its mirror image with the calculated dipole, takes out the repulsion of the hole's periodic images. Charges are Bader's, from critic2, and count the hole's own. They're only a rough guide to a shift, since a hole makes its atom's basin swell, and the border between two atoms of one element moves easily. So a species' gain of Bader electrons overstates what the hole draws from the slab, most of all where its atom is bonded to the surface. A bond here is a distance within about 0.4 Å of the sum of two covalent radii.", "scale": "The calculation gives only differences, so each functional is made to match one measured line of each element, which no shift depends on: Ru 3d5/2 at 280 eV from the Fermi level in ruthenium (as given by the X-Ray Data Booklet); C 1s at 290.84 eV in CH4 gas (as given by Wang and Chong, 2025); Ir 4f7/2 at 60.8 eV from the Fermi level in iridium (as given by the X-Ray Data Booklet).", "known_errors": "Our lab check was on faces of metals, clean and with atoms or small molecules. r²SCAN missed 19 measured shifts of the substrate's own top atoms by 0.07 eV on average, or 20% of their mean size (RPBE by 0.06 eV and PBEsol by 0.06 eV), and by 0.1 at most, and had the right sign in 15 of the 15 of 0.2 eV or more. It missed 34 binding energies by 0.20 eV on average, or 0.05% (RPBE by 0.26 eV and PBEsol by 0.27 eV), and by 0.7 at most. In a change of those from one species or surface to another it missed by 0.29 eV, or 23% of the changes' mean size. That met our own marks. It had no case like this one, with such a species on this sort of substrate, so these values' errors may be larger. A transition metal's own line in a compound is less sure: r²SCAN missed 6 measured shifts of Ti, Cr, Fe and Co between gases by 0.45 eV on average, or 18% (HSE06 by 0.30 eV). The scale of Ru is set in a metallic crystal, and carries over to other materials less well. On such scales r²SCAN's binding energies of gases were off from measurements by -0.1 to +0.1 eV for Sn, -1.2 to -0.3 eV for Ti, -1.1 to -0.3 eV for Cr, +0.3 to +0.4 eV for Fe and +0.2 to +0.9 eV for Co (at most 0.3%), and no other element was tested. A distance between such a line and another element's has that error too, and shifts between like compounds should be surer. On the molecules by which we chose the PAW files, r²SCAN's shifts differed on average from those of all-electron PySCF, whose whole core relaxes, by 0.34 eV for Ru (5%; 3 molecules; 0.07 eV in the final-state part alone) and 0.05 eV for C (1%; 10 molecules; 0.03 eV in the final-state part alone). No all-electron calculation has tested the frozen core of Ir. In tests on Al, Cu or Ru, a line moved by 0.02 eV on average and 0.07 at most with the holes twice as far apart, at the same coverage (6 holes, in PBEsol); by 0.01 eV on average and 0.02 at most with a finer k-mesh (6 holes, in PBEsol); by 0.04 eV on average and 0.14 at most with a cutoff of 600 eV and exact projectors (6 holes, in r²SCAN). At the top of a tall species the holes' distance moved one by 0.11 eV. No thicker slab of a metal was tested. No shift of a surface species from a free molecule was checked against measurements, and such a one also has the error of the face's vacuum level. The lines are for this coverage, and include the field of the species in the other cells. In three PBEsol tests outside metals, a quarter of the coverage moved a line by 0.14 to 0.37 eV, or 14 to 27% of the species' change to the vacuum level. A line also depends on its structure: bonds 0.02 Å shorter moved one molecule's Hf 4f by 0.22 eV.", "substrate": {"about": "Its own lines are of a hole in a supercell of 64 atoms of the bulk crystal, at the slab's calculated lattice. The scales' crystals have lattices of their own, so even a pure metal's line can differ a little from the one that sets its scale.", "binding_energy_eV": {"Ir 4f7/2": {"r²SCAN": 60.81, "RPBE": 60.81, "PBEsol": 60.81}}, "clean_face's_work_function_eV": {"r²SCAN": 5.56, "RPBE": 5.35, "PBEsol": 5.64}, "work_function_with_the_species_in_r²SCAN_eV": 3.38}, "lines": [{"line": "Ru 3d5/2", "atom": "Ru1", "which_is": "Ru in C10H8Ru, bonded to 10 C, and to 2 Ir of the surface", "atoms_like_it_with_itself": 1, "bond_lengths_ang": {"C": "2.18 to 2.27", "surface Ir": [3.14, 3.15]}, "height_over_the_clean_face's_outermost_heavy_atom_ang": 2.9, "binding_energy_eV": {"r²SCAN": 280.69, "RPBE": 280.68, "PBEsol": 280.64}, "shifts": [{"from": "free RuCp2's Ru bonded to 10 C", "eV": {"r²SCAN": 0.48, "RPBE": 0.37, "PBEsol": 0.57}, "initial-state_part_in_r²SCAN_eV": 3.2, "final-state_part_in_r²SCAN_eV": -2.72}], "in_r²SCAN": {"bader_charge_without_and_with_the_hole_e": [0.64, 0.35], "species'_gain_of_bader_electrons_with_the_hole": 0.87, "correction_for_the_hole's_images_already_included_eV": -0.01}}, {"line": "C 1s", "atom": "C2", "which_is": "C in C10H8Ru, bonded to 2 C and Ru, and to Ir of the surface", "atoms_like_it_with_itself": 2, "bond_lengths_ang": {"C": [1.45, 1.45], "Ru": [2.27], "surface Ir": [1.98]}, "height_over_the_clean_face's_outermost_heavy_atom_ang": 2.0, "binding_energy_eV": {"r²SCAN": 284.28, "RPBE": 284.33, "PBEsol": 284.49}, "shifts": [{"from": "free RuCp2's C bonded to H, 2 C and Ru", "eV": {"r²SCAN": -0.24, "RPBE": -0.34, "PBEsol": -0.08}, "initial-state_part_in_r²SCAN_eV": 2.49, "final-state_part_in_r²SCAN_eV": -2.73}], "in_r²SCAN": {"bader_charge_without_and_with_the_hole_e": [-0.18, -1.07], "species'_gain_of_bader_electrons_with_the_hole": 0.92, "correction_for_the_hole's_images_already_included_eV": -0.01}}, {"line": "C 1s", "atom": "C3", "which_is": "C in C10H8Ru, bonded to H, 2 C and Ru", "atoms_like_it_with_itself": 4, "bond_lengths_ang": {"H": [1.08], "C": [1.42, 1.45], "Ru": [2.21]}, "height_over_the_clean_face's_outermost_heavy_atom_ang": 2.9, "binding_energy_eV": {"r²SCAN": 284.36, "RPBE": 284.4, "PBEsol": 284.48}, "shifts": [{"from": "free RuCp2's C bonded to H, 2 C and Ru", "eV": {"r²SCAN": -0.16, "RPBE": -0.27, "PBEsol": -0.09}, "initial-state_part_in_r²SCAN_eV": 2.13, "final-state_part_in_r²SCAN_eV": -2.29}], "in_r²SCAN": {"bader_charge_without_and_with_the_hole_e": [-0.09, -1.24], "species'_gain_of_bader_electrons_with_the_hole": 0.73, "correction_for_the_hole's_images_already_included_eV": -0.02}}, {"line": "C 1s", "atom": "C4", "which_is": "C in C10H8Ru, bonded to H, 2 C and Ru", "atoms_like_it_with_itself": 4, "bond_lengths_ang": {"H": [1.08], "C": [1.42, 1.43], "Ru": [2.18]}, "height_over_the_clean_face's_outermost_heavy_atom_ang": 4.2, "doubt": "The hole draws much of an electron from the slab, although it lies over 4 Å above the surface. That state may be weak in a spectrum, whose main line would then lie higher.", "binding_energy_eV": {"r²SCAN": 285.1, "RPBE": 285.12, "PBEsol": 285.19}, "shifts": [{"from": "free RuCp2's C bonded to H, 2 C and Ru", "eV": {"r²SCAN": 0.58, "RPBE": 0.45, "PBEsol": 0.62}, "initial-state_part_in_r²SCAN_eV": 2.58, "final-state_part_in_r²SCAN_eV": -2.0}], "in_r²SCAN": {"bader_charge_without_and_with_the_hole_e": [-0.07, -1.21], "species'_gain_of_bader_electrons_with_the_hole": 0.77, "correction_for_the_hole's_images_already_included_eV": -0.06}}, {"line": "Ir 4f7/2", "atom": "Ir5", "which_is": "surface Ir bonded to 9 Ir, and to Ru of the species", "atoms_like_it_with_itself": 2, "bond_lengths_ang": {"Ir": "2.68 to 2.73", "species Ru": [3.14]}, "height_over_the_clean_face's_outermost_heavy_atom_ang": 0.0, "binding_energy_eV": {"r²SCAN": 60.34, "RPBE": 60.35, "PBEsol": 60.38}, "shifts": [{"from": "the substrate's own line", "eV": {"r²SCAN": -0.47, "RPBE": -0.46, "PBEsol": -0.43}, "initial-state_part_in_r²SCAN_eV": -0.47, "final-state_part_in_r²SCAN_eV": 0.0}], "in_r²SCAN": {"bader_charge_without_and_with_the_hole_e": [-0.05, -0.2], "correction_for_the_hole's_images_already_included_eV": 0.0}}, {"line": "Ir 4f7/2", "atom": "Ir6", "which_is": "surface Ir bonded to H and 9 Ir", "atoms_like_it_with_itself": 6, "bond_lengths_ang": {"H": [1.89], "Ir": "2.64 to 2.77"}, "height_over_the_clean_face's_outermost_heavy_atom_ang": 0.0, "binding_energy_eV": {"r²SCAN": 60.33, "RPBE": 60.34, "PBEsol": 60.35}, "shifts": [{"from": "the substrate's own line", "eV": {"r²SCAN": -0.48, "RPBE": -0.47, "PBEsol": -0.46}, "initial-state_part_in_r²SCAN_eV": -0.49, "final-state_part_in_r²SCAN_eV": 0.01}], "in_r²SCAN": {"bader_charge_without_and_with_the_hole_e": [-0.04, -0.2], "correction_for_the_hole's_images_already_included_eV": 0.0}}, {"line": "Ir 4f7/2", "atom": "Ir7", "which_is": "surface Ir bonded to 9 Ir, and to C of the species", "atoms_like_it_with_itself": 2, "bond_lengths_ang": {"Ir": "2.71 to 2.73", "species C": [1.98]}, "height_over_the_clean_face's_outermost_heavy_atom_ang": 0.1, "binding_energy_eV": {"r²SCAN": 60.73, "RPBE": 60.72, "PBEsol": 60.71}, "shifts": [{"from": "the substrate's own line", "eV": {"r²SCAN": -0.08, "RPBE": -0.09, "PBEsol": -0.1}, "initial-state_part_in_r²SCAN_eV": -0.25, "final-state_part_in_r²SCAN_eV": 0.17}], "in_r²SCAN": {"bader_charge_without_and_with_the_hole_e": [0.1, -0.08], "correction_for_the_hole's_images_already_included_eV": 0.0}}], "agreement_of_the_functionals": {"shifts_whose_sign_they_agree_on": 4, "shifts_whose_sign_they_disagree_on": 0, "other_shifts_within_0.1_eV_of_zero_in_one_or_more": 3, "their_mean_span": "0.13 eV, or 35% of the shifts' mean size"}, "clean_face's_top_atoms'_binding_energies_in_r²SCAN_eV": ["Ir bonded to 9 Ir, 0.0 Å deep: 60.34", "Ir bonded to 12 Ir, 2.2 Å deep: 60.96"], "structure": {"about": "In Å, with z along the outward normal. The atoms with lines are numbered, and the rest of the species and the slab's nearest atoms follow.", "cell_ang": [[10.844, 0.0, 0.0], [-5.422, 9.391, 0.0], [0.0, 0.0, 22.0]], "atoms": ["Ru1 0.00 0.00 0.00", "C2 1.83 1.05 -0.84", "C3 -1.06 -1.94 0.01", "C4 -1.74 -0.17 1.31", "Ir5 -0.68 1.16 -2.84", "Ir6 -4.76 -1.16 -2.86", "Ir7 2.05 1.17 -2.81", "C 1.73 0.17 1.32", "C 1.01 1.42 1.32", "C 1.06 1.94 0.00", "C 2.21 -0.06 0.01", "H 1.87 -0.47 2.17", "H 0.52 1.87 2.16", "H 0.62 2.88 -0.32", "H 2.80 -0.91 -0.31", "C -1.02 -1.41 1.32", "C -1.83 -1.06 -0.84", "C -2.21 0.05 0.00", "H -1.88 0.49 2.16", "H -0.53 -1.85 2.17", "H -0.61 -2.88 -0.31", "H -2.80 0.91 -0.33", "H -4.72 -2.76 -1.87", "Ir -2.04 -1.19 -2.81", "Ir -6.08 1.13 -2.87", "Ir -3.39 1.17 -2.91", "Ir 0.67 3.52 -2.91", "Ir -2.01 1.93 -5.04", "Ir -6.10 -0.40 -5.07", "Ir -7.45 -1.20 -2.91", "Ir 4.76 5.84 -2.91", "Ir -3.38 -0.41 -5.06", "Ir -0.68 -0.41 -5.04", "Ir 0.69 1.93 -5.04", "Ir -4.74 -2.75 -5.06", "Ir 3.36 3.54 -2.87", "Ir 3.39 1.94 -5.05", "Ir 0.68 -1.19 -2.84", "Ir -2.03 3.52 -2.89", "Ir 2.03 -0.40 -5.04", "Ir -6.13 -3.55 -2.86", "Ir -3.37 -3.56 -2.86", "H 4.74 2.74 -1.87"]}, "run_times": ["the ground state of a slab in VASP, in PBEsol and then RPBE and then r²SCAN (85 atoms): 3,925 s on 16 vCPUs (AMD EPYC).", "a core hole of a slab in VASP, in PBEsol and then RPBE and then r²SCAN, 7 runs (85 atoms): 1,478 to 3,140 s each on 16 vCPUs (AMD EPYC, Intel Xeon)."]}